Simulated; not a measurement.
{"material": "VSb₂ on GaSb(001)", "family": "metallic compounds on III–V and II–VI semiconductors", "design": {"semiconductor": "GaSb", "face": "(001)", "contact": "VSb2"}, "name": "VSb₂ on GaSb(001)", "semiconductor": "GaSb", "semiconductor_face": "(001)", "contact": "VSb2", "contact_structure": "relaxed from COD 8100157", "contact_space_group": "I4/mcm", "spin": "none, so any magnetic order is left out", "terminating_element": null, "segregated_element": null, "method": "Periodic cells of alternating semiconductor and contact, each with two interfaces and its own orientation of the contact, which takes the strain. The learned potential PET-MAD chose each cell's endings and arrangement. Our DFT code then relaxed all but the semiconductor's middle in r²SCAN (PAW, 480 eV). A barrier joins r²SCAN's Fermi level to the bulk's HSE06 band edges through the electrostatic potential in that middle, with spin–orbit coupling in the valence edge. It and the interface energy are means of the cell's two interfaces. The interface energy is against the bulk semiconductor and the strained contact, whose strain energy is the learned potential's, at the chemical potentials given, which are in the middle of any range that is left free, and against the pure element for any added atoms. That with no reservoir has each cell at the potentials that favour it least, of those that the two crystals allow. A relaxation has settled once its forces are under 0.12 eV/Å and the next step promises under 0.03 eV, or once they are under 0.35 eV/Å and two steps have gained under 0.03 eV.", "check_against_measurements": {"summary": "This method failed its comparison with measurements on such contacts. Against 47 published barriers of cleanly laid contacts on III–V crystals, nearly all pure metals and two on an antimony-covered face, it was 0.30 eV off (root mean square), and 0.19 eV too low on average. The difference between two contacts on one crystal was 0.22 eV off, which is worse than the 0.17 eV of predicting none, though the difference between two semiconductors under one metal did beat that. These compounds, the ordered alloys and interface energies are unchecked. So these values are this method's, and aren't known to be a real contact's.", "properties": {}}, "notes": ["every interface is clean and at 0 K; the search lets the outer 3 to 4 Å of each crystal mix, which for a reactive metal can take up most or all of the contact, as that may be only 11 Å thick", "the search is short and can miss the lowest arrangement, and the barriers have no image lowering or band bending", "the k-mesh is shifted to leave out the zone's centre, so states at a band's very edge aren't sampled; a negative barrier means that the Fermi level lies in the band, and its size is rough", "VASP supplied the band edges' small steps from the k-mesh to the true extrema, and the spin–orbit shift"], "electron_barrier_eV": 0.46, "hole_barrier_eV": 0.08, "hse06_band_gap_eV": 0.54, "interface_energy_J_per_m2": 0.53, "interface_energy_with_no_reservoir_J_per_m2": 0.57, "values_are": "means over the cells", "cells_without_a_result": 0, "barrier_standard_error_eV": 0.1, "barrier_standard_error_is": "from the 0.14 eV by which such a contact's cells usually scatter", "chemical_potentials_against_the_elements_eV": {"Ga": -0.42, "Sb": -0.04, "V": -0.09}, "cells": [{"contact_face": "(101)", "contact_strains_percent": [0.7, -1.0], "area_angstrom2": 112.8, "formula": "Ga48Sb102V22", "electron_barrier_eV": 0.43, "hole_barrier_eV": 0.11, "interface_energy_J_per_m2": 0.5, "k_mesh": [4, 2, 1], "largest_force_eV_per_angstrom": 0.071, "relaxation_settled": true, "thickest_mixed_layer_angstrom": 0.0, "contact_atoms": 69, "contact_atoms_over_3.6_angstrom_from_the_semiconductors": 50, "structure_from_the_learned_potential": {"lattice_angstrom": [[8.672, 0.0, 0.0], [0.0, 13.008, 0.0], [0.999, -0.745, 40.01]], "species": ["Sb", "Sb", "Sb", "Sb", "V", "V", "V", "V", "Sb", "Sb", "Sb", "Sb", "Sb", "Sb", "Sb", "Sb", "V", "V", "V", "V", "Sb", "Sb", "Sb", "Sb", "Sb", "Sb", "Sb", "Sb", "Sb", "Sb", "Sb", "Ga", "Ga", "Ga", "Ga", "Ga", "Ga", "Sb", "Sb", "Sb", "Sb", "Sb", "Sb", "Ga", "Ga", "Ga", "Ga", "Ga", "Ga", "Sb", "Sb", "Sb", "Sb", "Sb", "Sb", "Ga", "Ga", "Ga", "Ga", "Ga", "Ga", "Sb", "Sb", "Sb", "Sb", "Sb", "Sb", "Ga", "Ga", "Ga", "Ga", "Ga", "Ga", "Sb", "Sb", "Sb", "Sb", "Sb", "Sb", "Ga", "Ga", "Ga", "Ga", "Ga", "Ga", "Sb", "Sb", "Sb", "Sb", "Sb", "Sb", "Ga", "Ga", "Ga", "Ga", "Ga", "Ga", "Sb", "Sb", "Sb", "Sb", "Sb", "Sb", "Ga", "Ga", "Ga", "Ga", "Ga", "Ga", "Sb", "Sb", "Sb", "Sb", "Sb", "Sb", "Ga", "Ga", "Ga", "Ga", "Ga", "Ga", "Sb", "Sb", "Sb", "Sb", "Sb", "Sb", "Sb", "Sb", "Sb", "Sb", "Sb", "V", "V", "Sb", "Sb", "Sb", "Sb", "Sb", "Sb", "V", "V", "V", "V", "Sb", "Sb", "Sb", "Sb", "Sb", "Sb", "Sb", "Sb", "V", "V", "V", "V", "Sb", "Sb", "Sb", "Sb", "Sb", "Sb", "Sb", "Sb", "V", "V", "V", "V", "Sb", "Sb", "Sb", "Sb"], "cartesian_positions_angstrom": [[0.448, 8.003, -18.158], [4.807, 11.247, -18.166], [0.501, 1.496, -18.1], [4.81, 4.751, -18.098], [6.477, 9.005, -17.841], [2.147, 12.278, -17.78], [6.499, 2.524, -17.752], [2.156, 5.786, -17.73], [3.846, 8.054, -17.368], [8.16, 11.371, -17.293], [8.229, 4.829, -17.177], [3.862, 1.579, -17.168], [2.225, 10.117, -16.031], [6.595, 6.921, -15.892], [6.553, 0.377, -15.867], [2.231, 3.665, -15.823], [8.253, 9.111, -15.77], [3.939, 12.22, -15.761], [8.242, 2.474, -15.731], [3.931, 5.836, -15.666], [5.752, 9.98, -15.31], [5.777, 3.592, -15.201], [1.274, 6.954, -15.124], [1.404, 0.2, -15.121], [3.752, 8.219, -13.957], [0.064, 10.858, -13.521], [4.281, 11.934, -13.055], [4.375, 1.886, -12.974], [8.614, 2.772, -12.997], [4.278, 5.68, -12.849], [0.041, 5.675, -12.818], [6.59, 11.105, -11.824], [2.114, 10.907, -11.74], [6.466, 6.418, -11.502], [2.128, 2.225, -11.482], [6.502, 2.25, -11.388], [2.158, 6.311, -11.33], [6.505, 8.792, -10.255], [2.176, 8.699, -10.139], [2.083, 12.994, -10.019], [6.594, 0.024, -9.964], [6.497, 4.366, -9.802], [2.197, 4.24, -9.742], [8.652, 8.703, -8.589], [4.364, 8.707, -8.58], [4.326, 12.989, -8.53], [0.015, -0.008, -8.374], [8.668, 4.327, -8.313], [4.36, 4.327, -8.271], [4.342, 2.103, -6.88], [4.342, 6.577, -6.911], [4.338, 10.834, -6.948], [-0.004, 2.148, -6.844], [-0.005, 6.57, -6.924], [-0.001, 10.803, -6.915], [6.504, 10.84, -5.366], [6.504, 2.168, -5.366], [6.504, 6.504, -5.366], [2.168, 10.84, -5.366], [2.168, 2.168, -5.366], [2.168, 6.504, -5.366], [6.504, 13.008, -3.833], [6.504, 4.336, -3.833], [6.504, 8.672, -3.833], [2.168, 13.008, -3.833], [2.168, 4.336, -3.833], [2.168, 8.672, -3.833], [0.0, 8.672, -2.3], [0.0, 0.0, -2.3], [0.0, 4.336, -2.3], [4.336, 8.672, -2.3], [4.336, 0.0, -2.3], [4.336, 4.336, -2.3], [0.0, 10.84, -0.766], [0.0, 2.168, -0.766], [0.0, 6.504, -0.766], [4.336, 10.84, -0.766], [4.336, 2.168, -0.766], [4.336, 6.504, -0.766], [2.168, 6.504, 0.766], [2.168, 10.84, 0.766], [2.168, 2.168, 0.766], [6.504, 6.504, 0.766], [6.504, 10.84, 0.766], [6.504, 2.168, 0.766], [2.168, 8.672, 2.3], [2.168, 13.008, 2.3], [2.168, 4.336, 2.3], [6.504, 8.672, 2.3], [6.504, 13.008, 2.3], [6.504, 4.336, 2.3], [4.336, 4.336, 3.833], [4.336, 8.672, 3.833], [4.336, 0.0, 3.833], [0.0, 4.336, 3.833], [0.0, 8.672, 3.833], [0.0, 0.0, 3.833], [4.336, 6.504, 5.366], [4.336, 10.84, 5.366], [4.336, 2.168, 5.366], [0.0, 6.504, 5.366], [0.0, 10.84, 5.366], [0.0, 2.168, 5.366], [6.504, 2.18, 6.961], [6.505, 6.512, 6.974], [6.506, 10.828, 6.962], [2.166, 2.227, 6.871], [2.17, 6.509, 6.841], [2.164, 10.74, 6.847], [2.164, 12.967, 8.207], [2.166, 8.601, 8.411], [2.175, 4.41, 8.402], [6.529, 13.008, 8.532], [6.508, 4.343, 8.569], [6.509, 8.675, 8.575], [4.22, 0.018, 9.842], [0.149, 12.949, 9.916], [4.29, 4.596, 10.061], [0.065, 8.533, 10.075], [4.274, 8.593, 10.059], [0.065, 4.463, 10.049], [3.653, 2.213, 11.253], [0.704, 2.151, 11.297], [3.804, 10.888, 11.362], [0.676, 10.777, 11.455], [3.79, 6.6, 11.762], [0.154, 6.47, 11.84], [6.734, 10.265, 13.249], [6.137, 7.02, 13.522], [7.151, 3.913, 13.459], [2.701, 0.625, 13.51], [6.267, 0.616, 13.908], [4.463, 11.544, 13.944], [0.258, 1.776, 14.001], [1.866, 4.01, 14.05], [1.937, 10.299, 14.182], [4.521, 9.134, 15.308], [0.16, 12.42, 15.361], [0.294, 6.089, 15.435], [4.62, 2.763, 15.394], [6.227, 11.47, 15.858], [6.34, 5.095, 15.856], [1.955, 1.829, 15.906], [1.972, 8.304, 16.091], [3.677, 6.111, 16.112], [7.982, 2.832, 16.303], [3.639, 12.595, 16.332], [7.986, 9.341, 16.231], [6.375, 7.3, 17.506], [2.127, 4.075, 17.56], [6.407, 0.755, 17.568], [2.054, 10.555, 17.628], [8.117, 11.557, 18.03], [3.743, 8.294, 18.012], [8.104, 5.017, 18.004], [3.832, 1.78, 18.062], [5.46, 10.514, 18.36], [1.097, 7.222, 18.404], [5.461, 4.02, 18.351], [1.141, 0.789, 18.386], [8.257, 9.32, 19.715], [3.928, 6.06, 19.727], [8.282, 2.813, 19.763], [3.956, 12.57, 19.779], [1.27, 11.565, 20.122], [5.638, 8.284, 20.093], [1.297, 5.026, 20.153], [5.62, 1.799, 20.14], [7.332, 12.584, 20.549], [2.986, 9.317, 20.524], [7.334, 6.032, 20.527], [3.011, 2.814, 20.568]]}, "structure_relaxed_in_r2scan": {"lattice_angstrom": [[8.672, 0.0, 0.0], [0.0, 13.008, 0.0], [0.714, -0.632, 40.099]], "species": ["Sb", "Sb", "Sb", "Sb", "V", "V", "V", "V", "Sb", "Sb", "Sb", "Sb", "Sb", "Sb", "Sb", "Sb", "V", "V", "V", "V", "Sb", "Sb", "Sb", "Sb", "Sb", "Sb", "Sb", "Sb", "Sb", "Sb", "Sb", "Ga", "Ga", "Ga", "Ga", "Ga", "Ga", "Sb", "Sb", "Sb", "Sb", "Sb", "Sb", "Ga", "Ga", "Ga", "Ga", "Ga", "Ga", "Sb", "Sb", "Sb", "Sb", "Sb", "Sb", "Ga", "Ga", "Ga", "Ga", "Ga", "Ga", "Sb", "Sb", "Sb", "Sb", "Sb", "Sb", "Ga", "Ga", "Ga", "Ga", "Ga", "Ga", "Sb", "Sb", "Sb", "Sb", "Sb", "Sb", "Ga", "Ga", "Ga", "Ga", "Ga", "Ga", "Sb", "Sb", "Sb", "Sb", "Sb", "Sb", "Ga", "Ga", "Ga", "Ga", "Ga", "Ga", "Sb", "Sb", "Sb", "Sb", "Sb", "Sb", "Ga", "Ga", "Ga", "Ga", "Ga", "Ga", "Sb", "Sb", "Sb", "Sb", "Sb", "Sb", "Ga", "Ga", "Ga", "Ga", "Ga", "Ga", "Sb", "Sb", "Sb", "Sb", "Sb", "Sb", "Sb", "Sb", "Sb", "Sb", "Sb", "V", "V", "Sb", "Sb", "Sb", "Sb", "Sb", "Sb", "V", "V", "V", "V", "Sb", "Sb", "Sb", "Sb", "Sb", "Sb", "Sb", "Sb", "V", "V", "V", "V", "Sb", "Sb", "Sb", "Sb", "Sb", "Sb", "Sb", "Sb", "V", "V", "V", "V", "Sb", "Sb", "Sb", "Sb"], "cartesian_positions_angstrom": [[0.415, 7.849, -18.196], [4.782, 11.116, -18.205], [0.458, 1.375, -18.114], [4.776, 4.623, -18.092], [6.456, 8.878, -17.865], [2.114, 12.15, -17.809], [6.454, 2.375, -17.788], [2.118, 5.659, -17.744], [3.791, 7.961, -17.387], [8.108, 11.236, -17.325], [8.152, 4.692, -17.157], [3.806, 1.442, -17.152], [2.138, 9.986, -16.032], [6.506, 6.805, -15.942], [6.462, 0.235, -15.924], [2.154, 3.535, -15.857], [8.185, 8.939, -15.841], [3.864, 12.032, -15.833], [8.173, 2.309, -15.748], [3.882, 5.68, -15.671], [5.728, 9.885, -15.322], [5.712, 3.406, -15.23], [1.21, 6.8, -15.177], [1.338, 0.064, -15.136], [3.746, 8.062, -14.041], [0.076, 10.758, -13.546], [4.27, 11.982, -13.112], [4.396, 1.892, -12.838], [8.589, 2.73, -13.027], [4.244, 5.574, -12.841], [0.052, 5.632, -12.8], [6.588, 11.129, -11.871], [2.123, 10.92, -11.757], [6.441, 6.426, -11.545], [2.072, 2.216, -11.482], [6.552, 2.257, -11.332], [2.164, 6.315, -11.312], [6.495, 8.806, -10.278], [2.198, 8.716, -10.142], [2.062, 12.985, -10.013], [6.598, 0.008, -9.955], [6.496, 4.392, -9.805], [2.176, 4.226, -9.74], [8.65, 8.711, -8.621], [4.374, 8.708, -8.578], [4.318, 12.988, -8.542], [0.012, -0.01, -8.354], [8.653, 4.334, -8.302], [4.351, 4.325, -8.279], [4.344, 2.098, -6.888], [4.341, 6.576, -6.913], [4.339, 10.838, -6.952], [-0.008, 2.152, -6.843], [-0.002, 6.585, -6.929], [-0.001, 10.791, -6.916], [6.504, 10.84, -5.366], [6.504, 2.168, -5.366], [6.504, 6.504, -5.366], [2.168, 10.84, -5.366], [2.168, 2.168, -5.366], [2.168, 6.504, -5.366], [6.504, 13.008, -3.833], [6.504, 4.336, -3.833], [6.504, 8.672, -3.833], [2.168, 13.008, -3.833], [2.168, 4.336, -3.833], [2.168, 8.672, -3.833], [0.0, 8.672, -2.3], [0.0, 0.0, -2.3], [0.0, 4.336, -2.3], [4.336, 8.672, -2.3], [4.336, 0.0, -2.3], [4.336, 4.336, -2.3], [0.0, 10.84, -0.766], [0.0, 2.168, -0.766], [0.0, 6.504, -0.766], [4.336, 10.84, -0.766], [4.336, 2.168, -0.766], [4.336, 6.504, -0.766], [2.168, 6.504, 0.766], [2.168, 10.84, 0.766], [2.168, 2.168, 0.766], [6.504, 6.504, 0.766], [6.504, 10.84, 0.766], [6.504, 2.168, 0.766], [2.168, 8.672, 2.3], [2.168, 13.008, 2.3], [2.168, 4.336, 2.3], [6.504, 8.672, 2.3], [6.504, 13.008, 2.3], [6.504, 4.336, 2.3], [4.336, 4.336, 3.833], [4.336, 8.672, 3.833], [4.336, 0.0, 3.833], [0.0, 4.336, 3.833], [0.0, 8.672, 3.833], [0.0, 0.0, 3.833], [4.336, 6.504, 5.366], [4.336, 10.84, 5.366], [4.336, 2.168, 5.366], [0.0, 6.504, 5.366], [0.0, 10.84, 5.366], [0.0, 2.168, 5.366], [6.511, 2.208, 6.98], [6.502, 6.522, 6.982], [6.506, 10.817, 6.974], [2.166, 2.194, 6.848], [2.174, 6.509, 6.845], [2.168, 10.782, 6.828], [2.145, 12.974, 8.238], [2.221, 8.647, 8.36], [2.181, 4.36, 8.358], [6.492, 13.013, 8.52], [6.527, 4.377, 8.616], [6.575, 8.669, 8.61], [4.197, 0.044, 9.877], [0.101, 12.967, 9.912], [4.241, 4.536, 10.054], [0.196, 8.56, 10.074], [4.296, 8.677, 10.028], [0.146, 4.496, 10.055], [3.471, 2.201, 11.294], [0.532, 2.15, 11.339], [3.775, 10.923, 11.4], [0.789, 10.814, 11.431], [3.704, 6.62, 11.665], [0.718, 6.509, 11.76], [6.577, 10.406, 13.407], [5.735, 6.954, 14.004], [7.237, 4.124, 13.589], [2.559, 0.644, 13.586], [6.103, 0.62, 14.129], [4.329, 11.523, 14.069], [0.096, 1.779, 14.065], [1.67, 3.959, 14.212], [1.8, 10.271, 14.246], [4.334, 9.132, 15.452], [0.03, 12.401, 15.408], [-0.023, 6.028, 15.566], [4.439, 2.737, 15.557], [6.071, 11.482, 16.04], [6.06, 5.022, 16.054], [1.773, 1.782, 16.044], [1.729, 8.263, 16.172], [3.428, 6.119, 16.3], [7.764, 2.788, 16.373], [3.439, 12.563, 16.436], [7.781, 9.308, 16.341], [6.171, 7.269, 17.646], [1.869, 4.055, 17.668], [6.183, 0.773, 17.695], [1.834, 10.535, 17.708], [7.87, 11.52, 18.109], [3.492, 8.272, 18.127], [7.878, 4.98, 18.12], [3.564, 1.761, 18.155], [5.21, 10.498, 18.474], [0.884, 7.224, 18.504], [5.216, 3.989, 18.51], [0.873, 0.753, 18.488], [8.008, 9.286, 19.786], [3.654, 6.012, 19.826], [8.026, 2.772, 19.861], [3.697, 12.545, 19.858], [1.023, 11.548, 20.215], [5.34, 8.272, 20.173], [1.009, 4.999, 20.242], [5.354, 1.776, 20.24], [7.048, 12.526, 20.607], [2.693, 9.277, 20.615], [7.023, 6.004, 20.615], [2.714, 2.774, 20.672]]}}, {"contact_face": "(001)", "contact_strains_percent": [4.4, 4.4], "area_angstrom2": 94.0, "formula": "Ga35Sb81V18", "electron_barrier_eV": 0.48, "hole_barrier_eV": 0.06, "interface_energy_J_per_m2": 0.56, "k_mesh": [4, 4, 1], "largest_force_eV_per_angstrom": 0.056, "relaxation_settled": true, "thickest_mixed_layer_angstrom": 0.0, "contact_atoms": 58, "contact_atoms_over_3.6_angstrom_from_the_semiconductors": 43, "structure_from_the_learned_potential": {"lattice_angstrom": [[4.336, 8.672, 0.0], [-8.672, 4.336, 0.0], [-0.2, 1.757, 38.101]], "species": ["V", "V", "V", "V", "Sb", "Sb", "Sb", "Sb", "Sb", "Sb", "V", "Sb", "Sb", "Sb", "Sb", "Sb", "Sb", "Sb", "Sb", "Ga", "Ga", "Ga", "Ga", "Ga", "Sb", "Sb", "Sb", "Sb", "Sb", "Ga", "Ga", "Ga", "Ga", "Ga", "Sb", "Sb", "Sb", "Sb", "Sb", "Ga", "Ga", "Ga", "Ga", "Ga", "Sb", "Sb", "Sb", "Sb", "Sb", "Ga", "Ga", "Ga", "Ga", "Ga", "Sb", "Sb", "Sb", "Sb", "Sb", "Ga", "Ga", "Ga", "Ga", "Ga", "Sb", "Sb", "Sb", "Sb", "Sb", "Ga", "Ga", "Ga", "Ga", "Ga", "Sb", "Sb", "Sb", "Sb", "Sb", "Ga", "Ga", "Ga", "Ga", "Ga", "Sb", "Sb", "Sb", "Sb", "Sb", "V", "Sb", "Sb", "Sb", "Sb", "Sb", "Sb", "Sb", "Sb", "V", "V", "V", "V", "Sb", "Sb", "Sb", "Sb", "Sb", "Sb", "Sb", "Sb", "V", "V", "V", "V", "Sb", "Sb", "Sb", "Sb", "Sb", "Sb", "Sb", "Sb", "V", "V", "V", "V", "Sb", "Sb", "Sb", "Sb", "Sb", "Sb", "Sb", "Sb"], "cartesian_positions_angstrom": [[0.009, 6.634, -13.913], [-4.339, 8.974, -14.723], [-6.312, 4.739, -14.438], [-2.043, 2.364, -14.404], [0.565, 9.232, -12.984], [-0.071, 3.946, -12.922], [-3.895, 4.071, -12.979], [-5.786, 7.208, -13.05], [0.046, 0.624, -12.843], [-4.68, 10.743, -12.628], [-1.974, 2.233, -11.972], [-2.208, 6.508, -11.978], [-1.965, 10.94, -11.603], [1.478, 6.472, -11.309], [-6.516, 4.699, -10.036], [-6.537, 8.26, -10.021], [-2.097, 4.223, -10.039], [2.185, 8.995, -9.946], [-2.171, 8.624, -9.924], [-4.338, 4.36, -8.512], [0.023, 4.294, -8.424], [-8.609, 4.308, -8.45], [0.027, 8.707, -8.406], [-4.409, 8.662, -8.456], [-0.011, 10.89, -6.908], [-4.326, 6.496, -6.909], [-4.34, 10.826, -6.92], [-0.013, 2.137, -6.88], [0.018, 6.497, -6.922], [2.168, 6.504, -5.366], [-2.168, 2.168, -5.366], [-2.168, 6.504, -5.366], [-2.168, 10.84, -5.366], [-6.504, 6.504, -5.366], [2.168, 8.672, -3.833], [-2.168, 4.336, -3.833], [-2.168, 8.672, -3.833], [-6.504, 4.336, -3.833], [-6.504, 8.672, -3.833], [-4.336, 8.672, -2.3], [0.0, 0.0, -2.3], [0.0, 4.336, -2.3], [0.0, 8.672, -2.3], [-4.336, 4.336, -2.3], [-4.336, 10.84, -0.766], [0.0, 2.168, -0.766], [0.0, 6.504, -0.766], [0.0, 10.84, -0.766], [-4.336, 6.504, -0.766], [-2.168, 6.504, 0.766], [-2.168, 10.84, 0.766], [-6.504, 6.504, 0.766], [2.168, 6.504, 0.766], [-2.168, 2.168, 0.766], [-2.168, 8.672, 2.3], [-6.504, 4.336, 2.3], [-6.504, 8.672, 2.3], [2.168, 8.672, 2.3], [-2.168, 4.336, 2.3], [0.0, 4.336, 3.833], [0.0, 8.672, 3.833], [-4.336, 4.336, 3.833], [-4.336, 8.672, 3.833], [0.0, 0.0, 3.833], [0.0, 6.504, 5.366], [0.0, 10.84, 5.366], [-4.336, 6.504, 5.366], [-4.336, 10.84, 5.366], [0.0, 2.168, 5.366], [-6.503, 6.387, 6.905], [2.166, 6.505, 6.859], [-2.166, 2.25, 6.884], [-2.167, 6.586, 6.938], [-2.169, 10.782, 6.934], [-6.476, 8.625, 8.311], [2.114, 8.711, 8.327], [-2.186, 4.418, 8.449], [-6.515, 4.224, 8.526], [-2.18, 8.701, 8.624], [0.06, 4.372, 9.857], [4.197, 8.556, 9.936], [-4.465, 8.751, 10.054], [0.093, 8.782, 10.086], [-4.304, 4.239, 10.088], [0.191, 2.159, 11.326], [0.626, 6.497, 11.37], [-4.931, 6.462, 11.416], [-3.36, 2.198, 11.526], [-5.1, 10.862, 11.621], [-6.745, 6.456, 13.414], [-0.307, 6.13, 14.238], [-6.961, 3.896, 14.186], [-4.002, 6.25, 14.238], [-4.297, 2.504, 14.258], [2.32, 4.653, 14.265], [-2.651, 8.927, 14.301], [-0.602, 2.362, 14.363], [2.407, 8.338, 14.404], [-0.131, 8.607, 15.776], [-6.646, 6.423, 15.796], [-4.47, 10.782, 15.695], [-2.324, 4.275, 15.641], [1.606, 6.717, 17.023], [-4.871, 4.542, 16.984], [-4.757, 8.162, 16.999], [-2.586, 1.708, 17.019], [0.151, 0.354, 17.009], [-2.027, 6.818, 16.978], [-1.883, 10.484, 16.995], [0.24, 3.99, 16.989], [-4.456, 10.75, 18.133], [-2.318, 4.258, 18.331], [-0.144, 8.6, 18.399], [-6.64, 6.419, 18.5], [-2.66, 8.89, 19.827], [-0.561, 2.374, 19.77], [-0.434, 6.068, 19.774], [-6.941, 3.825, 19.769], [-4.237, 2.452, 19.822], [2.292, 4.689, 19.717], [2.377, 8.317, 19.786], [-4.05, 6.151, 19.759], [-0.186, 8.626, 21.404], [-6.589, 6.44, 21.183], [-4.558, 10.776, 21.076], [-2.302, 4.258, 21.013], [1.572, 6.796, 22.652], [-4.878, 4.428, 22.528], [-4.683, 8.174, 22.442], [-2.49, 1.576, 22.546], [0.3, 0.299, 22.514], [-2.02, 6.818, 22.674], [-1.88, 10.347, 22.942], [0.298, 4.015, 22.44]]}, "structure_relaxed_in_r2scan": {"lattice_angstrom": [[4.336, 8.672, 0.0], [-8.672, 4.336, 0.0], [-0.243, 1.768, 38.075]], "species": ["V", "V", "V", "V", "Sb", "Sb", "Sb", "Sb", "Sb", "Sb", "V", "Sb", "Sb", "Sb", "Sb", "Sb", "Sb", "Sb", "Sb", "Ga", "Ga", "Ga", "Ga", "Ga", "Sb", "Sb", "Sb", "Sb", "Sb", "Ga", "Ga", "Ga", "Ga", "Ga", "Sb", "Sb", "Sb", "Sb", "Sb", "Ga", "Ga", "Ga", "Ga", "Ga", "Sb", "Sb", "Sb", "Sb", "Sb", "Ga", "Ga", "Ga", "Ga", "Ga", "Sb", "Sb", "Sb", "Sb", "Sb", "Ga", "Ga", "Ga", "Ga", "Ga", "Sb", "Sb", "Sb", "Sb", "Sb", "Ga", "Ga", "Ga", "Ga", "Ga", "Sb", "Sb", "Sb", "Sb", "Sb", "Ga", "Ga", "Ga", "Ga", "Ga", "Sb", "Sb", "Sb", "Sb", "Sb", "V", "Sb", "Sb", "Sb", "Sb", "Sb", "Sb", "Sb", "Sb", "V", "V", "V", "V", "Sb", "Sb", "Sb", "Sb", "Sb", "Sb", "Sb", "Sb", "V", "V", "V", "V", "Sb", "Sb", "Sb", "Sb", "Sb", "Sb", "Sb", "Sb", "V", "V", "V", "V", "Sb", "Sb", "Sb", "Sb", "Sb", "Sb", "Sb", "Sb"], "cartesian_positions_angstrom": [[0.027, 6.653, -13.97], [-4.312, 8.952, -14.644], [-6.325, 4.75, -14.43], [-2.041, 2.357, -14.453], [0.659, 9.184, -13.012], [-0.122, 3.957, -12.958], [-3.865, 4.063, -12.995], [-5.863, 7.192, -13.076], [-0.068, 0.65, -12.911], [-4.687, 10.743, -12.603], [-2.015, 2.26, -11.92], [-2.181, 6.501, -11.979], [-1.946, 10.909, -11.604], [1.468, 6.473, -11.296], [-6.468, 4.668, -10.046], [-6.555, 8.256, -10.008], [-2.097, 4.248, -10.014], [2.191, 9.024, -9.936], [-2.182, 8.608, -9.918], [-4.335, 4.362, -8.487], [0.026, 4.29, -8.401], [-8.574, 4.299, -8.461], [0.039, 8.707, -8.398], [-4.437, 8.664, -8.446], [-0.006, 10.888, -6.898], [-4.328, 6.5, -6.899], [-4.339, 10.828, -6.912], [-0.011, 2.124, -6.882], [0.016, 6.497, -6.913], [2.168, 6.504, -5.366], [-2.168, 2.168, -5.366], [-2.168, 6.504, -5.366], [-2.168, 10.84, -5.366], [-6.504, 6.504, -5.366], [2.168, 8.672, -3.833], [-2.168, 4.336, -3.833], [-2.168, 8.672, -3.833], [-6.504, 4.336, -3.833], [-6.504, 8.672, -3.833], [-4.336, 8.672, -2.3], [0.0, 0.0, -2.3], [0.0, 4.336, -2.3], [0.0, 8.672, -2.3], [-4.336, 4.336, -2.3], [-4.336, 10.84, -0.766], [0.0, 2.168, -0.766], [0.0, 6.504, -0.766], [0.0, 10.84, -0.766], [-4.336, 6.504, -0.766], [-2.168, 6.504, 0.766], [-2.168, 10.84, 0.766], [-6.504, 6.504, 0.766], [2.168, 6.504, 0.766], [-2.168, 2.168, 0.766], [-2.168, 8.672, 2.3], [-6.504, 4.336, 2.3], [-6.504, 8.672, 2.3], [2.168, 8.672, 2.3], [-2.168, 4.336, 2.3], [0.0, 4.336, 3.833], [0.0, 8.672, 3.833], [-4.336, 4.336, 3.833], [-4.336, 8.672, 3.833], [0.0, 0.0, 3.833], [0.0, 6.504, 5.366], [0.0, 10.84, 5.366], [-4.336, 6.504, 5.366], [-4.336, 10.84, 5.366], [0.0, 2.168, 5.366], [-6.499, 6.38, 6.909], [2.163, 6.464, 6.856], [-2.168, 2.246, 6.876], [-2.163, 6.611, 6.926], [-2.162, 10.793, 6.934], [-6.46, 8.593, 8.333], [2.142, 8.684, 8.277], [-2.175, 4.437, 8.41], [-6.466, 4.228, 8.535], [-2.147, 8.712, 8.621], [0.051, 4.373, 9.838], [4.22, 8.488, 9.872], [-4.433, 8.761, 10.056], [0.162, 8.725, 10.046], [-4.236, 4.279, 10.099], [-0.105, 2.122, 11.248], [0.666, 6.466, 11.39], [-4.924, 6.477, 11.448], [-3.315, 2.175, 11.527], [-5.068, 10.857, 11.593], [-6.948, 6.494, 13.29], [-0.367, 6.143, 14.273], [-6.977, 3.98, 14.215], [-4.103, 6.285, 14.225], [-4.264, 2.548, 14.302], [2.226, 4.636, 14.293], [-2.727, 8.963, 14.361], [-0.609, 2.431, 14.476], [2.352, 8.359, 14.47], [-0.171, 8.653, 15.841], [-6.685, 6.465, 15.812], [-4.524, 10.798, 15.731], [-2.388, 4.289, 15.705], [1.575, 6.756, 17.044], [-4.921, 4.552, 17.004], [-4.754, 8.209, 17.006], [-2.65, 1.729, 17.089], [0.086, 0.379, 16.986], [-2.055, 6.833, 16.971], [-1.934, 10.518, 17.013], [0.216, 4.043, 17.026], [-4.513, 10.776, 18.215], [-2.353, 4.289, 18.319], [-0.194, 8.644, 18.432], [-6.67, 6.437, 18.448], [-2.707, 8.899, 19.813], [-0.577, 2.387, 19.742], [-0.453, 6.06, 19.78], [-6.935, 3.878, 19.757], [-4.244, 2.529, 19.778], [2.257, 4.688, 19.714], [2.371, 8.33, 19.769], [-4.061, 6.198, 19.721], [-0.158, 8.63, 21.333], [-6.571, 6.463, 21.188], [-4.555, 10.778, 21.044], [-2.319, 4.275, 21.011], [1.597, 6.79, 22.591], [-4.906, 4.422, 22.499], [-4.696, 8.19, 22.477], [-2.5, 1.613, 22.476], [0.256, 0.287, 22.475], [-2.054, 6.807, 22.602], [-1.932, 10.373, 22.862], [0.298, 4.049, 22.414]]}}], "notes_on_the_results": {"notes": ["the calculated gap is 0.2 to 0.4 eV narrower than the measured one"]}, "run_times": ["structure search with the learned potential PET-MAD, 5 runs (60 to 172 atoms): 295 to 802 s each on 16 vCPUs (AMD EPYC).", "r²SCAN relaxation in our DFT code (172 atoms): 415 s on 60 vCPUs (AMD EPYC).", "r²SCAN single point in our DFT code (172 atoms): 631 s on 60 vCPUs (Intel Xeon).", "r²SCAN relaxation in our DFT code (134 atoms): 331 s on 16 vCPUs (AMD EPYC).", "r²SCAN single point in our DFT code (134 atoms): 170 s on 60 vCPUs (Intel Xeon)."]}